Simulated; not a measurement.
{"step": "CH3CHCHC(CH3)O* → CH3CCHC(CH3)O* + H*", "face": "NiAl(100)", "about": "Part of a network of reactions for the thermal atomic layer deposition of NiAl on itself. The slab was cut from the crystal at rev-vdW-DF2's lattice (a = 2.881 Å), and is 8.6 Å thick, with its lowest 57% of atoms held and Al outermost. In rev-vdW-DF2 its surface energy is 26% above that of the lowest face that was tried, (110), at chemical potentials midway between those of the film's equilibria with its two neighbouring solids. In rev-vdW-DF2's tests of this slab with Cl, CO and an adatom, a finer k-mesh than the energies' moved an energy of adsorption by up to 0.02 eV (1.4%), a wider cell (where the site was the same) by 0.007 eV (0.4%), and more held layers by 0.03 eV (1.9%), where the percentages are of those energies' mean size.", "method": "Plane-wave PAW DFT in our DFT code. rev-vdW-DF2 made the structures and vibrations, from starts that learned potentials proposed, and r²SCAN+rVV10, optB88-vdW and RPBE are single points on those structures. optB88-vdW is close kin to rev-vdW-DF2, so their agreement shows little, and RPBE has no dispersion, so it binds large fragments too weakly. A star marks what is adsorbed. Each fragment is alone in its cell on a clean face, where a film that grows is crowded and rough. Energies are electronic, with no zero-point energy unless they say so. The slab is Al48Ni36, with its lowest 48 atoms held, in a cell of 1.00 nm² by 27.5 Å, with a dipole correction. Its k-mesh is 2×2 shifted for structures and 3×3 shifted for energies, which are extrapolated from a Gaussian smearing of 0.2 eV. Each energy had a search for lower electronic states. rev-vdW-DF2's also tested for a magnet, and the other methods have spin only where it found one. Wavenumbers are with the slab held still, so by the reduced mass the stretch of a bond to one of its atoms is too low, by up to about half where that atom is much the lighter. Reactants and products are each at their lowest found, and apart, from runs that aren't among those timed here. Free molecules and solids were relaxed in rev-vdW-DF2 too, in cells and meshes of their own, and each method has one cutoff for them and the slab. Atoms count as bonded within 1.22 times the sum of their covalent radii plus 0.1 Å, and hollows of different stacking aren't told apart.", "search": "The learned potential PET-MAD began 18 scans and 40 guesses with the bonds half made, and refined the lowest, which it also tried at 24 other places. Another learned potential climbed from 32 copies of the lowest tops. DFT tried 3 of the lowest paths, and a lower one may exist. Moves between sites and conformers are taken to be faster than the step. One calculator jumped between all these structures, which is the likely cause of any warning on its trajectory's energy.", "known_errors": ["Against 15 barriers of small molecules on Ru, Rh, Ir and NiAl, derived from measurements (three are those of functionals that match molecular beams, one of them RPBE), the mean absolute error was 0.41 eV (46% of the mean size) in rev-vdW-DF2, 0.50 (55%) in r²SCAN+rVV10, 0.35 (39%) in optB88-vdW and 0.16 (18%) in RPBE. On average rev-vdW-DF2 put the 7 from the gas 0.56 eV (77%) too low, the 5 splittings on the surface 0.29 eV (31%) too low and the 3 recombinations 0.28 eV (22%) too high. In rev-vdW-DF2, 29 differences between them of over 0.2 eV (0.87 on average) were 58% off, and 86% had the right sign. So rev-vdW-DF2 missed our pass mark (0.2 eV and 25%, with differences under 50% off and 85% right in sign). RPBE met it. Trends between faces are barely tested. No measured case had a halogen, a precursor or a large ligand, or was on Mo or a silicide.", "A random 162 steps were searched again on PET-MAD alone, about three times as hard and from another seed. In rev-vdW-DF2 its top was over 0.1 eV lower (about 14% of a typical barrier) in 24, and that much higher in 11. Only 10 of the lower ones were converged saddles that lead to the products, and those were at most 0.5 eV lower.", "As a test of the program alone, VASP made r²SCAN+rVV10 single points on the same structures for 1099 steps of smaller fragments without spin. Its barriers differed from our DFT code's by a mean 0.004 eV (0.6% of their mean size), and by at most 0.03."], "outcome": "The top is a saddle that was converged on DFT's forces, with a negative curvature along its mode. DFT relaxations from its two sides gave the structures before and after it. Those could stop at 0.05 eV/Å, so either may be a shelf and no true minimum.", "top_above_the_reactants_eV": {"rev-vdW-DF2": 1.24, "r²SCAN+rVV10": 1.33, "optB88-vdW": 1.2, "RPBE": 1.13, "range": "0.20 eV, 16% of their mean size (0.13 eV without RPBE)"}, "top_above_the_free_molecule_eV": {"rev-vdW-DF2": -2.12, "r²SCAN+rVV10": -2.32, "optB88-vdW": -2.25, "RPBE": -0.97, "range": "1.35 eV, 70% of their mean size (0.20 eV without RPBE)", "signs": "agree"}, "reaction_energy_eV": {"rev-vdW-DF2": 0.01, "r²SCAN+rVV10": 0.05, "optB88-vdW": -0.04, "RPBE": 0.07, "range": "0.11 eV, of values near zero (0.09 eV without RPBE)", "signs": "differ"}, "rates": {"about": "By transition-state theory, at kT/h over the highest in free energy of the top and the two sides, with no tunnelling, diffusion or count of equivalent paths. Where two fragments meet, a constant is per site, and is to be multiplied by both coverages. The adsorbate's atoms vibrate harmonically on a rigid slab, with imaginary modes and those under 50 cm⁻¹ raised to that, which understates the entropy of what is loosely bound.", "°C": [200, 300, 400], "forward": {"rev-vdW-DF2_zero_point_change_to_the_top_eV": -0.17, "rev-vdW-DF2_prefactor_over_the_top_at_300_°C_per_s": "2.4e+13", "log10_rate_constant_per_s": {"rev-vdW-DF2": [1.9, 3.9, 5.4], "r²SCAN+rVV10": [0.9, 3.1, 4.7], "optB88-vdW": [2.3, 4.3, 5.7], "RPBE": [3.0, 4.9, 6.2], "range": [2.1, 1.8, 1.5], "range_without_RPBE": [1.4, 1.2, 1.0]}}, "backward": {"rev-vdW-DF2_zero_point_change_to_the_top_eV": -0.02, "rev-vdW-DF2_prefactor_over_the_top_at_300_°C_per_s": "2.4e+13", "log10_rate_constant_per_s": {"rev-vdW-DF2": [0.4, 2.7, 4.3], "r²SCAN+rVV10": [-0.1, 2.3, 4.0], "optB88-vdW": [0.3, 2.6, 4.3], "RPBE": [2.2, 4.2, 5.6], "range": [2.3, 1.9, 1.6], "range_without_RPBE": [0.5, 0.4, 0.3]}}, "from_the_gas": {"about": "Of an ideal gas that is trapped at every collision, and then either leaves or takes this step, on 15 sites a nm².", "collisions_per_site_and_s_at_10_Pa": [8800.0, 8000.0, 7400.0], "log10_chance_per_collision": {"rev-vdW-DF2": [0.0, 0.0, 0.0], "r²SCAN+rVV10": [0.0, 0.0, 0.0], "optB88-vdW": [0.0, 0.0, 0.0], "RPBE": [0.0, 0.0, 0.0], "range": [0.0, 0.0, 0.0], "range_without_RPBE": [0.0, 0.0, 0.0]}}}, "in_rev-vdW-DF2": {"apart": {"CH3CHCHC(CH3)O*": "C to 1 Al (×2); O to 1 Al", "CH3CCHC(CH3)O*": "C to 2 Al; C to 1 Al; O to 1 Al", "H*": "H to 1 Al"}, "along_the_path": {"before": {"eV_against_the_top_on_the_structures_mesh": -0.84, "parting_C5–H6_Å": 1.11, "bonded": "C to 1 Al; O to 1 Al"}, "top": {"eV_against_the_top_on_the_structures_mesh": 0.0, "parting_C5–H6_Å": 1.74, "bonded": "C to 1 Al; H to 1 Al; O to 1 Al"}, "after": {"eV_against_the_top_on_the_structures_mesh": -0.39, "parting_C5–H6_Å": 3.12, "bonded": "C to 1 Al; H to 1 Al; O to 1 Al"}}, "at_the_top": {"bonds_to_the_slab_Å": {"C5–Al(s)": [2.05], "H6–Al(s)": [1.7], "O14–Al(s)": [1.78]}, "own_bonds_Å": {"C1–C5": 1.51, "C5–C7": 1.42, "C7–C9": 1.39, "C9–C10": 1.5, "C9–O14": 1.3}, "bader_charge_e": -1.76, "bader_charges_e": {"C1": 0.01, "C5": -0.55, "C7": -0.02, "C9": 0.67, "C10": 0.02, "O14": -1.39}, "work_function_eV": {"clean": 4.22, "with_it": 3.68}, "largest_move_of_a_slab_atom_Å": 0.15, "wavenumbers_cm-1": "728i 53 87 100 118 147 194 205 217 258 285 399 434 547 578 612 709 819 922 943 977 1009 1015 1073 1199 1268 1329 1344 1350 1405 1412 1418 1419 1443 1528 2867 2924 2933 2960 2983 3006 3050", "structure_Å": "C1 0.00 0.00 2.79; H2 0.28 0.38 3.79; H3 -0.33 0.86 2.18; H4 -0.88 -0.66 2.92; C5 1.11 -0.79 2.13; H6 2.03 0.62 1.66; C7 1.94 -1.44 3.09; H8 1.83 -1.11 4.13; C9 2.86 -2.47 2.93; C10 3.53 -3.09 4.12; H11 3.27 -4.16 4.17; H12 4.62 -3.03 4.00; H13 3.24 -2.60 5.06; O14 3.20 -3.02 1.80; Al(s) 0.82 -1.24 0.15; Al(s) 2.40 1.13 0.09; Al(s) 3.21 -2.84 0.03"}}, "notes": ["No barrier was sought between the gas and its adsorbed state."], "run_times": ["a search for a fragment's poses with the learned potential PET-MAD (98 atoms): 594 s on 16 vCPUs (AMD EPYC).", "a search for a step's saddles with the learned potential PET-MAD (98 atoms): 577 s on 16 vCPUs (Intel Xeon).", "rev-vdW-DF2 search for a saddle and its ends in our DFT code, with the learned potential PET-MAD choosing the steps (98 atoms): 963 s on 16 vCPUs (AMD EPYC).", "rev-vdW-DF2 relaxation of a slab in our DFT code (84 atoms): 53 s on 16 vCPUs (Intel Xeon).", "rev-vdW-DF2 single point on a slab in our DFT code, with a search for lower electronic states, 3 runs (84 to 98 atoms): 37 to 319 s each on 16 vCPUs (AMD EPYC, Intel Xeon).", "r²SCAN+rVV10 single point on a slab in our DFT code, with a search for lower electronic states, 2 runs (84 to 98 atoms): 130 to 501 s each on 16 vCPUs (AMD EPYC, Intel Xeon).", "optB88-vdW single point on a slab in our DFT code, with a search for lower electronic states, 2 runs (84 to 98 atoms): 59 to 73 s each on 16 vCPUs (Intel Xeon).", "RPBE single point on a slab in our DFT code, with a search for lower electronic states, 2 runs (84 to 98 atoms): 44 to 58 s each on 16 vCPUs (Intel Xeon).", "searches for saddles and their ends with a learned potential, and not DFT (98 atoms): 7 s on one shared H100.", "rev-vdW-DF2 force constants of an adsorbate by finite differences in our DFT code, 3 runs (98 atoms): 415 to 1,194 s each on 16 vCPUs (AMD EPYC, Intel Xeon)."]}